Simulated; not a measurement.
{"formula": "Na3Cl", "space_group": "P4/mmm", "property": "optical response and colour of a metal", "method": {"name": "r²SCAN+rVV10", "program": "dft", "known_error": "In our tests on 21 metals, its reflectance near 633 nm missed the measured one by 4 percentage points in the median, but by 19 to 28 in copper, TiN and AuAl₂, and in an earlier test by 38 in VN."}, "notes": ["The spectrum is that of independent particles, without local fields or spin–orbit coupling. The free electrons' damping isn't calculated, but taken as 0.1 eV. The transitions between bands are smeared by 0.1 eV, and their lifetimes, which would smooth peaks and dips, are left out.", "A reflectance is a flat surface's at normal incidence, and the colour is that of its mirror reflection in daylight. They and ε are means over polarisations. The film is free-standing and has that mean ε, and the sunlight is AM1.5G. The sphere is far smaller than the wavelength, and a value for a range is a mean over photon energy. The dip is the lowest clear local minimum from 390 to 750 nm, and its place is only rough.", "The lowest plasmon is taken as the first energy at which ε₁ rises through zero with an ε₂ under 2, or under 5 if that zero is sharp. The strongest peak of energy loss can lie far higher."], "caution": "The crystal's structure or ground state is in some doubt; see the notes after the results.", "structure": {"cell": {"a": 3.484, "c": 9.556}, "sites": [["Na", "1a", 0, 0, 0], ["Na", "2h", 0.5, 0.5, 0.3258], ["Cl", "1b", 0, 0, 0.5]], "relaxed_in": "r²SCAN+rVV10", "starting_structure": "a calculated one from the Open Quantum Materials Database"}, "values": {"unscreened_plasma_energy_of_free_electrons_eV": 3.93, "least_unscreened_plasma_energy_over_polarisations_eV": 1.43, "polarisation_of_plasmon_and_onset": "across c", "lowest_plasmon_eV": 3.56, "interband_onset_eV": 0.73, "width_of_clear_window_above_plasmon_eV": 4.89, "reflectance_percent": {"450 nm": 73, "550 nm": 76, "633 nm": 71, "650 nm": 70}, "permittivity_at_633_nm": {"ε1": -1.7, "ε2": 2.8}, "dip_in_reflectance": {"wavelength_nm": 660, "reflectance_percent": 70}, "interband_ε2": {"0.5 eV": 0.05, "0.75 eV": 0.83, "1 eV": 1.2, "1.25 eV": 8.1, "1.5 eV": 5.7, "2 eV": 2.9, "3 eV": 0.91, "5 eV": 0.11}, "plasmonic_quality_−ε1/ε2_at_633_nm": 0.61, "colour_CIELAB": {"L*": 89, "a*": -4, "b*": 1, "C*": 4}, "sunlight_absorbed_by_an_opaque_piece_percent": 26, "daylight_through_a_10_nm_film_percent": 68, "width_of_hyperbolic_range_eV": 0.76, "absorption_of_a_small_sphere_in_water_um2_per_um3": {"400 to 700 nm": 80, "700 to 1350 nm": 7.4}, "mean_interband_ε2_from_800_to_2500_nm": 3.3}, "ground_state": {"method": "r²SCAN+rVV10", "program": "dft", "energy_above_hull_meV_per_atom": 142, "magnetic_order": "none"}, "notes_on_the_results": {"notes": ["The free electrons' plasma energy is 3.93 eV (4.7 across c and 1.4 along c). The plasmon is given for light polarised across c, where the crystal conducts best. With the transitions between bands, the lowest plasmon lies at 3.56 eV, where that polarisation's ε₁ rises through zero and ε₂, with the free electrons' part, is 0.14. By axis, the lowest plasmons are: 3.56 eV across c and 4.33 eV (a zero at 0.44 eV is too damped) along c.", "Up to 8 eV, the mean ε₂ of the transitions between bands has local peaks of 9.9 at 1.4 eV, 4.5 at 2.2 eV, 0.30 at 4.7 eV and 0.68 at 6.7 eV. For light polarised across c, the ε₂ of the transitions between bands first reaches 1 at 0.73 eV. It stays under 1 from the plasmon up to 8.45 eV, which is a clear window of 4.89 eV.", "At 633 nm, by axis, ε is −4.3 + 0.54i across c and 3.5 + 7.2i along c. Depending on the polarisation, it reflects 91% across c and 30% along c, a contrast of 60 points by the unrounded values.", "Between 0.5 and 5 eV, a small sphere of it in water absorbs with its most prominent peak at 2.10 eV, where its cross-section for each volume is 332 μm² per μm³ and ε is −3.5 + 0.45i for the polarisation that absorbs most. The sphere's plasmon needs ε₁ near −3.5 and a small ε₂.", "From 0.49 eV to 1.25 eV the crystal is hyperbolic: ε₁ is negative for one polarisation and positive for another, and in both larger in size than ε₂. The loss matters least at 1.13 eV, where ε is −16 + 2.7i across c and 22 + 3.4i along c. Its lower end is set by the positive ε₁, and just beyond it ε is 1.5 + 1.8i along c. Its upper end is set by the positive ε₁, and just beyond it ε is 23 + 24i along c. The next widest such range is from 3.69 to 4.28 eV.", "The remaining notes are on the crystal's structure and ground state.", "The crystal's relaxation moved far from the starting structure."]}, "run_times": {"this_property": ["r²SCAN+rVV10 single point with independent-particle optics (4 atoms, 486 k-points, 33 empty bands): 2.9 min on 4 vCPUs (AMD EPYC)."]}}